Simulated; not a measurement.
{"formula": "CaTi3O7", "space_group": "Pnma", "property": "refractive index and optical absorption", "method": {"name": "r²SCAN by independent particles, moved to HSE06's gap, without excitons, local fields, phonons or spin–orbit coupling", "program": "dft", "known_error": "In our tests on 54 crystals with direct gaps over 1.2 eV, it missed the refractive index measured below the gap by 3% on average, while Abbe numbers were about a quarter too high, and absorption near the edge was often only half the measured."}, "notes": ["The onsets share the error of HSE06's gap. In our tests on 35 oxides of early transition metals to which it gave over 4 eV, HSE06's gap was always wider than the measured one, mostly an edge of absorption, by 1.0 eV on average.", "Coordinates of k are in the reciprocal axes of the conventional cell.", "The remaining notes are on the crystal's structure and ground state.", "In a wide-gap oxide of Ti, V, Nb, Ta, Mo or W, the gap in r²SCAN is typically 0 to 15% below the measured edge of absorption, by our tests."], "structure": {"cell": {"a": 10.282, "b": 10.553, "c": 5.375}, "sites": [["Ca", "4c", 0.0783, 0.25, 0.1924], ["Ti", "4c", 0.2939, 0.25, 0.7075], ["Ti", "8d", 0.1859, 0.5211, 0.7163], ["O", "4c", 0.4564, 0.25, 0.6892], ["O", "8d", 0.0314, 0.5667, 0.7351], ["O", "8d", 0.227, 0.1209, 0.4741], ["O", "8d", 0.2326, 0.1206, 0.9516]], "relaxed_in": "r²SCAN", "starting_structure": "a calculated one from the Materials Project"}, "values": {"refractive_index_at_long_wavelengths": 1.94, "electronic_permittivity": 3.76, "refractive_index_at_589_nm": 1.98, "refractive_index_at_589_nm_by_polarisation": {"along a": 2.11, "along b": 1.92, "along c": 1.9}, "birefringence_at_long_wavelengths": 0.203, "birefringence_at_589_nm": 0.212, "abbe_number": 35, "onset_of_direct_absorption_at_1_per_μm_eV": 4.66, "onset_above_band_gap_eV": 0.02, "onset_of_direct_absorption_at_10_per_μm_eV": 5.95, "direct_absorption_at_589_nm_per_μm": 0, "efficiency_of_an_ideal_solar_cell_0.5_μm_thick_by_direct_absorption_percent": 0.0}, "ground_state": {"method": "r²SCAN", "program": "dft", "energy_above_hull_meV_per_atom": 92, "magnetic_order": "none"}, "notes_on_the_results": {"notes": ["Every transition is moved up by 1.32 eV, which makes the least direct gap 4.65 eV, as in HSE06. That is also its band gap.", "The transition across r²SCAN's least direct gap, at the zone-boundary point k = (0.5, 0, 0), is weak: its Kane energy 2|p|²/m is 0.18 eV, as a mean over polarisations (0.00 along a, 0.00 along b and 0.53 along c). Several states lie at each end, and the Kane energy is summed over those at one end. The first transition at that point whose mean Kane energy is 1 eV or more lies 1.41 eV higher.", "Some polarisation reaches 1 per μm at 4.65 eV, and at 5.31 eV all of them do, a spread of 0.67 eV. By axis, it is first reached at 5.31 eV along a, 4.69 eV along b and 4.65 eV along c.", "Up to 12 eV, the mean ε₂, smoothed, has peaks of 6.8 at 7.9 eV and 6.7 at 9.4 eV."]}, "run_times": {"this_property": ["HSE06 single point with band energies (44 atoms, 8 k-points, bands at 4 k-points): 30 s on 16 vCPUs (AMD EPYC).", "r²SCAN single point with independent-particle optics, 2 runs (44 atoms, 32 k-points): 32 s (1 k-point for the optics, 148 empty bands) and 19 min (207 empty bands) on 16 vCPUs (AMD EPYC).", "Together these used 5.3 vCPU-hours."]}}